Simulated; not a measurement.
{"formula": "CaYNi2Si4", "space_group": "Amm2", "property": "optical response and colour of a metal", "method": {"name": "r²SCAN", "program": "dft", "known_error": "In our tests on 21 metals, its reflectance near 633 nm missed the measured one by 4 percentage points in the median, but by 19 to 28 in copper, TiN and AuAl₂, and in an earlier test by 38 in VN."}, "notes": ["The spectrum is that of independent particles, without local fields or spin–orbit coupling. The free electrons' damping isn't calculated, but taken as 0.1 eV. The transitions between bands are smeared by 0.1 eV, and their lifetimes, which would smooth peaks and dips, are left out.", "A reflectance is a flat surface's at normal incidence, and the colour is that of its mirror reflection in daylight. They and ε are means over polarisations. The film is free-standing and has that mean ε, and the sunlight is AM1.5G. The sphere is far smaller than the wavelength, and a value for a range is a mean over photon energy. The dip is the lowest clear local minimum from 390 to 750 nm, and its place is only rough.", "The lowest plasmon is taken as the first energy at which ε₁ rises through zero with an ε₂ under 2, or under 5 if that zero is sharp. The strongest peak of energy loss can lie far higher. Over 8 eV ε₁ often grazes zero, so the plasmon can be many eV wide, and another zero could have counted. Its energy hasn't been tested against measurement."], "values": {"unscreened_plasma_energy_of_free_electrons_eV": 4.89, "least_unscreened_plasma_energy_over_polarisations_eV": 3.68, "polarisation_of_plasmon_and_onset": "along a", "lowest_plasmon_eV": 16.5, "interband_onset_eV": null, "reflectance_percent": {"450 nm": 42, "550 nm": 43, "633 nm": 42, "650 nm": 41}, "permittivity_at_633_nm": {"ε1": 4.1, "ε2": 13}, "dip_in_reflectance": {"wavelength_nm": 690, "reflectance_percent": 40}, "interband_ε2": {"0.5 eV": 43, "0.75 eV": 31, "1 eV": 22, "1.25 eV": 13, "1.5 eV": 10, "2 eV": 13, "3 eV": 12, "5 eV": 8.5}, "colour_CIELAB": {"L*": 72, "a*": 0, "b*": 1, "C*": 1}, "sunlight_absorbed_by_an_opaque_piece_percent": 46, "daylight_through_a_10_nm_film_percent": 33, "width_of_hyperbolic_range_eV": 0.0, "absorption_of_a_small_sphere_in_water_um2_per_um3": {"400 to 700 nm": 16, "700 to 1350 nm": 9.6}, "mean_interband_ε2_from_800_to_2500_nm": 22}, "structure": {"cell": {"a": 3.926, "b": 4.029, "c": 16.588}, "sites": [["Ca", "2a", 0, 0, 0], ["Y", "2b", 0.5, 0, 0.2155], ["Ni", "2a", 0, 0, 0.7829], ["Ni", "2b", 0.5, 0, 0.4273], ["Si", "2a", 0, 0, 0.3559], ["Si", "2a", 0, 0, 0.6477], ["Si", "2b", 0.5, 0, 0.566], ["Si", "2b", 0.5, 0, 0.8563]], "relaxed_in": "r²SCAN", "starting_structure": "a calculated one from the Open Quantum Materials Database"}, "ground_state": {"method": "r²SCAN", "program": "dft", "energy_above_hull_meV_per_atom": 0, "magnetic_order": "none"}, "notes_on_the_results": {"notes": ["The free electrons' plasma energy is 4.89 eV (5.7 along a, 5.1 along b and 3.7 along c). The plasmon is given for light polarised along a, where the crystal conducts best. That polarisation's ε₁ first rises through zero at 1.72 eV, but with an ε₂ of 11 that is too damped to count as a plasmon. The lowest zero that is sharp, or has little loss, is the plasmon at 16.50 eV.", "Up to 8 eV, the mean ε₂ of the transitions between bands has a local peak of 13 at 2.1 eV. For light polarised along a, the ε₂ of the transitions between bands is already over 1 at 0.3 eV, the lowest energy that is looked at, so no onset is given. A clear window, in which it stays under 1 just above the plasmon, is looked for only where the plasmon lies under 5 eV.", "At 633 nm, depending on the polarisation, it reflects 45% along a, 41% along b and 41% along c, a contrast of 4 points.", "Between 0.5 and 5 eV, a small sphere of it in water absorbs with its most prominent peak at 1.60 eV, where its cross-section for each volume is 16 μm² per μm³ and ε is −1.6 + 10i for the polarisation that absorbs most. By 5 eV that cross-section has risen further, to 54. The sphere's plasmon needs ε₁ near −3.5 and a small ε₂.", "From 3.98 eV to 5.47 eV, ε₁ is negative for one polarisation and positive for another, and that is the widest of several such stretches. But to count as hyperbolic it has to be larger in size than ε₂ in both, and no such range is 0.05 eV wide. Within that stretch it comes nearest at 5.08 eV, where ε is −0.37 + 9.0i along a, 2.1 + 8.8i along b and −2.1 + 7.9i along c."]}, "run_times": {"this_property": ["r²SCAN single point with independent-particle optics (8 atoms, 448 k-points, 224-point k-mesh for the optics, 98 bands, k·p interpolation between the k-points): 78 s on 4 vCPUs (AMD EPYC)."]}}